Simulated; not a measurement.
{"formula": "Sr8P5F", "space_group": "I-4", "property": "lattice thermal conductivity", "of": {"temperature_K": 300}, "method": {"name": "harmonic phonons by finite displacements in r²SCAN+rVV10", "program": "Our DFT code for the forces and phonopy 4.13 for the interpolation, with our own scripts for the force constants and sums", "known_error": "In our tests of r²SCAN, 11 of 136 crystals with a measured structure had an imaginary mode, and in 7 crystals whose lowest mode was at 20i to 73i cm⁻¹, VASP's lay within 9 cm⁻¹ of it."}, "notes": ["The remaining notes are on the crystal's structure and ground state.", "The gap in r²SCAN+rVV10 is typically 20 to 30% too narrow, by our tests."], "caution": "Some of these results are doubtful; see the notes after them.", "structure": {"cell": {"a": 9.104, "c": 9.268}, "sites": [["Sr", "8g", 0.0632, 0.1873, 0.3035], ["Sr", "8g", 0.0734, 0.311, 0.9264], ["P", "2a", 0, 0, 0], ["P", "8g", 0.1309, 0.2501, 0.6169], ["F", "2c", 0, 0.5, 0.25]], "relaxed_in": "r²SCAN+rVV10", "starting_structure": "a calculated one from the Alexandria database"}, "values": {"conductivity_W_per_m_K": null}, "ground_state": {"method": "r²SCAN+rVV10", "program": "our DFT code", "energy_above_hull_meV_per_atom": 49, "magnetic_order": "none"}, "notes_on_the_results": {"notes": ["No conductivity was calculated, since the Boltzmann equation needs every phonon to be real.", "There are imaginary modes at 4 of the 4 wavevectors that were calculated. The lowest calculated mode is 90i cm⁻¹ at Γ. It has 62% of its kinetic energy on F and 35% on Sr, and moves the atoms mostly perpendicular to c. F moves furthest. So the crystal would distort at 0 K, unless zero-point motion prevents it. Heat can make such a structure stable, which harmonic phonons can't show."]}, "run_times": {"this_property": ["Our DFT code, r²SCAN+rVV10 single point (14 atoms, 4×4×4 k-mesh): 28 s on 4 vCPUs (AMD EPYC).", "Our DFT code, r²SCAN+rVV10 single point, 96 runs: from 13 s (14 atoms, 4×4×4 k-mesh) to 31 s (28 atoms, 32 k-points) on 16 vCPUs (AMD EPYC), summing to 34 min.", "Our DFT code, r²SCAN DFPT permittivity and Born charges with their ground state (14 atoms, 4×4×4 k-mesh, further k-points of its own for the field's response): 31 s on 16 vCPUs (AMD EPYC).", "phonopy, phonon spectrum and thermal properties from given force constants (14 atoms): 2 s on 4 vCPUs (AMD EPYC).", "phonopy, phonon density of states from given force constants (14 atoms): 2 s on 4 vCPUs (AMD EPYC).", "Together these used 9.3 vCPU-hours."]}}